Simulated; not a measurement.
{"formula": "MnFe4Pd15", "space_group": "P4/mmm", "property": "magnetocrystalline anisotropy and orbital moments", "method": {"name": "r²SCAN with spin–orbit coupling, in the projected form, by second variation, summed by tetrahedra", "program": "dft", "known_error": "On 20 ferromagnetic metals in our tests, given their measured structures and orders, it had the measured easy direction for 16 and the anisotropy constant within a factor of two for 10, but another order can reverse its sign. r²SCAN has no unique form for spins that can tilt. On 60 random magnets with small cells, in the DFT code but with smearing, older PAW data and coarser k-meshes, the spin–orbit part in its multicollinear form, which we trust less, differed from the projected form's by a median of 21%, and had the other sign for 6. In the projected form, second variation came within 10% of self-consistent runs for 56 of the 58 of those that had both."}, "notes": ["The anisotropy is for 0 K, and includes the dipolar energy. We haven't tested the orbital moments against measurements.", "An element's sites are numbered as they come in the structure.", "The remaining notes are on the crystal's structure and ground state.", "r²SCAN puts the magnetic metals Cr, Fe and Co too low in energy beside many of their compounds, so one that has been made can seem unstable, most of all where that element is among its competing phases.", "r²SCAN can give a metal moments that are too large, or that the real one lacks, and can choose the wrong order."], "caution": "Some of these results are doubtful; see the notes after them.", "values": {"anisotropy_constant_MJ_per_m3": 0.029, "anisotropy_energy_meV_per_magnetic_atom": 0.01, "easy_axis": "c", "direction_is_clear_of_the_k_point_error": false, "spin_magnetisation_T": 0.92, "orbital_moments_μB": {"spins along c": {"Mn": 0.013, "Fe1": 0.064, "Fe2": 0.068, "Pd1": 0.019, "Pd2": 0.035, "Pd3": 0.036, "Pd4": 0.037, "Pd5": 0.03, "Pd6": 0.035}, "spins along a": {"Mn": 0.013, "Fe1": 0.062, "Fe2": 0.067, "Pd1": 0.022, "Pd2": 0.036, "Pd3": 0.033, "Pd4": 0.035, "Pd5": 0.029, "Pd6": 0.036}}}, "structure": {"cell": {"a": 3.866, "c": 19.352}, "sites": [["Mn", "1a", 0, 0, 0], ["Fe", "2g", 0, 0, 0.1998], ["Fe", "2g", 0, 0, 0.4002], ["Pd", "1c", 0.5, 0.5, 0], ["Pd", "2e", 0, 0.5, 0.5], ["Pd", "2h", 0.5, 0.5, 0.2019], ["Pd", "2h", 0.5, 0.5, 0.4006], ["Pd", "4i", 0, 0.5, 0.1028], ["Pd", "4i", 0, 0.5, 0.3012]], "relaxed_in": "r²SCAN", "starting_structure": "a calculated one from the Alexandria database"}, "ground_state": {"method": "r²SCAN", "program": "dft", "energy_above_hull_meV_per_atom": 1, "magnetic_order": "ferromagnetic"}, "notes_on_the_results": {"notes": ["Spin–orbit coupling is added to the collinear state by second variation. In r²SCAN the spin moments within atomic spheres are Mn 4.15, Fe1 3.56, Fe2 3.57, Pd1 0.29, Pd2 0.36, Pd3 0.35, Pd4 0.35, Pd5 0.33, Pd6 0.36 μB. The magnetic atoms are taken to be those of Mn, Fe1 and Fe2.", "The easy axis comes out as c. Spins at right angles to it, along a, cost 0.0103 meV per magnetic atom more, so K = 0.0286 MJ/m³, to within about 0.0187 from the k-points and how they are summed. K is too near its error, so which direction is easier isn't settled.", "In meV per magnetic atom, the energy along a less that along c is made of +0.0168 from spin–orbit coupling in second variation with smearing, −0.0063 from removing the smearing and −0.0001 from the dipolar fields between the atoms (without a sample's shape). Half the change in each element's spin–orbit energy is Mn +0.0025, Fe +0.0120, Pd +0.0035. That splits what two elements cause together equally between them, and would add up to the first part if second order were exact.", "Orbital moments are means over a site's atoms, projected on orthogonalised (Löwdin) atomic orbitals, in second variation, and positive where parallel to the atom's spin.", "The anisotropy field 2|K|/M would be 0.078 T and the hardness 0.21, but no field, magnetic hardness or energy product is given as a value, since K's sign isn't settled.", "The dipolar part is summed over the spin density of the run without spin–orbit coupling. It leaves out each atom's field on itself, taking an atom to be all the points that lie nearest to it.", "In its projected form, r²SCAN sees the spin density only along the direction that is being tested, so a tilt of the spins away from that direction has no exchange field.", "The finest k-mesh has 4,374 points. The directions' energies are summed on it by tetrahedra, which have no smearing but converge more slowly with the k-mesh. The density, the spin and orbital moments and the elements' shares have a Gaussian smearing of 0.1 eV. The PAW data and the cutoff, of 561 eV, are the defaults of the DFT code."]}, "run_times": {"this_property": ["r²SCAN single point (20 atoms, 162 k-points, spin-polarised): 2.4 min on 8 vCPUs (Intel Xeon).", "NumPy and SciPy, dipolar sum over the spin density: 23 s on 8 vCPUs (Intel Xeon).", "r²SCAN single point with force-theorem magnetic anisotropy, continued from the converged state, 3 runs (20 atoms, 162 k-points, spin-polarised): from 4.2 min to 27 min (4,374-point k-mesh for the non-self-consistent bands) on 8 vCPUs (Intel Xeon), summing to 46 min.", "Together these used 6.4 vCPU-hours."]}}